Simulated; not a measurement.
{"formula": "AgGaTe2", "space_group": "I-42d", "property": "the optical frequencies, with the atoms that move in each", "method": {"name": "lattice dynamics at Γ, starting from the crystal as relaxed in optB88-vdW", "program": "VASP 6.6.1", "run_in": "optB88-vdW", "as_run": ["VASP calculated the vibrations at Γ from displacements in optB88-vdW, for the relaxed crystal."], "in_general": "The harmonic frequencies at the zone centre of the primitive cell are calculated in the ground state's own method and magnetic order, for a metal or an insulator. They leave out the longitudinal shift, anharmonicity and the rest of the zone, so they can't show that a crystal is stable. Against 15 or more crystals' measurements, r²SCAN's and HSE06's highest frequency was typically 2 or 3% off, more if soft. Our DFT code gives the force constants, or VASP the forces on displaced atoms, from which our own scripts take them. The scripts impose the crystal's symmetry and the acoustic sum rule, and find the modes."}, "notes": ["VASP calculated the vibrations at Γ from displacements in optB88-vdW, for the relaxed crystal."], "values": {"lowest_optical_vibration_at_Γ_in_cm⁻¹": 25, "highest_vibration_at_Γ_without_the_longitudinal_shift_in_cm⁻¹": 191}, "structure": {"cell": {"a": 6.402, "c": 12.272}, "sites": [["Ag", "4a", 0, 0, 0], ["Ga", "4b", 0, 0, 0.5], ["Te", "8d", 0.2655, 0.25, 0.125]], "relaxed_in": "optB88-vdW", "starting_structure": "a measured one from the Crystallography Open Database"}, "notes_on_the_results": {"notes": ["Optical vibrations at Γ in cm⁻¹, each with the element that has the largest share of its kinetic energy: 25 (×2, 53% Ag), 48 (40% Ag), 54 (62% Ag), 60 (×2, 51% Te), 110 (×2, 63% Ag), 119 (100% Te), 120 (100% Te), 125 (48% Te), 130 (100% Te), 130 (61% Te), 133 (×2, 58% Te), 182 (×2, 60% Ga), 183 (56% Ga), 190 (76% Ga), 191 (×2, 75% Ga). In a polar crystal these are the transverse frequencies.", "Each element's frequency in cm⁻¹, if one of its atoms moved in every primitive cell, all in step, with the other atoms held, as a root mean square over sites and directions: Ag 88, Ga 158 and Te 117. The root mean square of all the frequencies at Γ, with the three acoustic ones as zero, is 122 cm⁻¹."]}, "run_times": {"this_calculation": ["VASP, optB88-vdW forces in one displaced cell for Γ phonons, 7 runs (8 atoms, 392 k-points): 6.0 to 18 min each on 16 vCPUs (AMD EPYC), summing to 66 min."]}}